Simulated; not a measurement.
{"formula": "InGaGeF6", "space_group": "P3m1", "property": "orbital make-up of the electronic states", "method": {"name": "r²SCAN+rVV10, with Löwdin's projections of the states", "program": "our DFT code", "known_error": "In our tests on 61 crystals, our DFT code and VASP agreed within 0.05 eV on a centre and 1 point on a share nine times in ten, but another choice of orbitals often changes a share by 10 to 60% of itself, and typically moves a centre by 0.1 eV, or by 0.3 for an early metal's d and 0.7 for a metal's p."}, "notes": ["Our DFT code projects the states on free atoms' orbitals, made orthogonal by Löwdin's method, and our own script averages over energy, so counts and shares are approximate.", "A shell's centre is the mean energy of the middle 80% of its filled states, over all its element's atoms, and its marks are the means around their 10% and 90% points. Its count includes its share of the bonds, so a formally empty shell has one too.", "What a shell has below the lowest energy that is counted, as in the 2s bands of N, O and F, is left out, so its count can be short.", "Energies are from the valence-band top, and states are counted down to −12 eV, or −17 for In 5s, Ga 4s and Ge 4s. A shell may have gaps between its marks, so its centre is a mean and needn't be a level. Weight in a distant band can pull a mark far out, and the centre too.", "The shares of the highest filled and the lowest empty state are means over any states that are degenerate with them. Those within 0.3 eV can differ, since a flatter band nearby can outweigh that state.", "The rest of the states lies in shells that aren't named, such as most elements' outer s, or in no orbital, as between the atoms.", "These states are calculated without spin–orbit coupling, which would split In 5p.", "The remaining notes are on the crystal's structure and ground state.", "The gap of a halide in r²SCAN+rVV10 is typically 25 to 35% too narrow, by our tests."], "values": {"filled_shells": {"In 5s": {"electrons_per_atom": 1.8, "centre_eV": -0.75, "lower_mark_eV": -5.6, "upper_mark_eV": 0.0}, "In 5p": {"electrons_per_atom": 0.5, "centre_eV": -3.79, "lower_mark_eV": -6.5, "upper_mark_eV": -0.1}, "Ga 4s": {"electrons_per_atom": 0.4, "centre_eV": -8.05, "lower_mark_eV": -9.1, "upper_mark_eV": -6.3}, "Ga 4p": {"electrons_per_atom": 0.6, "centre_eV": -5.98, "lower_mark_eV": -7.2, "upper_mark_eV": -2.5}, "Ge 4s": {"electrons_per_atom": 1.7, "centre_eV": -5.2, "lower_mark_eV": -9.3, "upper_mark_eV": -1.8}, "Ge 4p": {"electrons_per_atom": 0.9, "centre_eV": -4.82, "lower_mark_eV": -6.6, "upper_mark_eV": -1.7}, "F 2p": {"electrons_per_atom": 5.5, "centre_eV": -4.9, "lower_mark_eV": -7.2, "upper_mark_eV": -3.4}}, "shares_within_0.3_eV_of_the_valence_band_top_percent": {"In 5s": 72, "F 2p": 15, "In 5p": 6, "Ga 4p": 2, "Ge 4p": 1, "Ge 4s": 1, "Ga 4s": 1, "the rest": 2}, "shares_within_0.3_eV_of_the_conduction_band_bottom_percent": {"Ge 4p": 35, "In 5p": 33, "F 2p": 9, "Ga 4s": 9, "In 5s": 1, "Ga 4p": 1, "Ge 4s": 1, "the rest": 11}, "shares_of_the_highest_filled_state_percent": {"In 5s": 78, "F 2p": 15, "In 5p": 6, "the rest": 1}, "shares_of_the_lowest_empty_state_percent": {"In 5p": 36, "Ge 4p": 35, "F 2p": 9, "Ga 4s": 8, "the rest": 12}}, "structure": {"cell": {"a": 5.562, "c": 5.482}, "sites": [["In", "1a", 0, 0, 0], ["Ga", "1b", "1/3", "2/3", 0.4904], ["Ge", "1c", "2/3", "1/3", 0.4822], ["F", "3d", 0.1705, 0.8295, 0.3146], ["F", "3d", 0.5025, 0.4975, 0.6935]], "relaxed_in": "r²SCAN+rVV10", "starting_structure": "a calculated one from the Alexandria database"}, "ground_state": {"method": "r²SCAN+rVV10", "program": "our DFT code", "energy_above_hull_meV_per_atom": 180, "magnetic_order": "none"}, "notes_on_the_results": {"notes": ["The remaining notes are on the crystal's structure and ground state.", "The crystal's relaxation began in space group P3 with 9 atoms in the primitive cell, and ended within 0.03 Å of the higher symmetry of space group P3m1."]}, "run_times": {"this_property": ["Our DFT code, r²SCAN+rVV10 single point with density of states (9 atoms, 5×5×5 k-mesh, 1,440-point k-mesh for the density of states): 19 s on 16 vCPUs (AMD EPYC)."]}}